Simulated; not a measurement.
{"material": "amorphous SiO₂/largely crystalline HfO₂ with an oxide layer of 50% Ti and 50% U", "family": "dipole layers between amorphous silica and largely crystalline hafnia", "design": {"dopant": "U", "codopant": "Ti", "share": 50}, "added_cations_1e14_per_cm2": {"Ti": 3.63, "U": 3.63}, "method": "Learned potentials made this structure. NEP89 quenched the two films, and PET-MAD relaxed them, and then, with every mass set to 25 u, melted the middle of the stack at 5000 K, held it at 3200 K for 4.5 ps, cooled it to 1400 K in 9 ps and then to 100 K, and relaxed it. r²SCAN at 500 eV (PAW, Γ point, dipole correction) then relaxed it for up to 12 steps, towards 0.12 eV/Å. Atoms tagged 0 stayed where the potentials put them, and those tagged 2 moved as one body. The undoped stacks' and crystalline oxides' values were calculated beforehand in the DFT code, with the same PAW files. A threshold shift is the vacuum step of a blank, which is the same stack with a layer of HfO₂, less this stack's.", "check_against_measurements": "This method missed its check: for six elements, differences between mean shifts were 0.32 V off, where 0.25 was allowed and predicting no change gives 0.44. That supports a large change's direction, and not its size. The other quantities are unchecked. Measured with Ti alone, in other stacks: about +0.25 V for 1 nm of its oxide (Maeng et al., Applied Physics Letters 96, 082905, 2010). No measured shift was compared for U.", "limits": "There is no silicon channel, gate metal or fixed charge, and the layer was put at the interface by hand. The potentials have no explicit long-range electrostatics. PET-MAD's energies favour large dipoles more than r²SCAN's do, so it probably exaggerates differences between layers. The slab's free faces can set its gap. The melt's height is fixed by an assumed volume for each oxide, which the added thickness mostly repeats.", "note": "This is one small glass. Its step scatters from glass to glass by 0.6 to 1.2 V, depending on the layer, so only the mean of many is a prediction. A state's shares are as the DFT code divides it among the atoms, and another division would give other shares.", "zero_of_the_shifts": "The blank only adds HfO₂ to HfO₂, which should shift nothing, yet its vacuum step lies 0.26 ± 0.05 V from that of the stack with no layer, for an unknown cause. So the zero of these shifts is unsure by about that much, and those from the blank were mostly more negative than the measured ones. This layer's mean shift is negative from the blank and positive from the stack with no layer, so the calculation doesn't show which way it moves a threshold.", "threshold_shift_of_all_cells_V": {"mean": -0.193, "standard_error": 0.068, "cells": 116, "mean_from_the_stack_with_no_layer": 0.072}, "r2SCAN": {"vacuum_step_hafnia_less_silica_eV": -1.927, "slab_gap_eV": 1.93, "highest_filled_state_shares": {"Si": 0.0, "O": 0.93, "Hf": 0.06, "Ti": 0.0, "U": 0.01}, "lowest_empty_state_shares": {"Si": 0.0, "O": 0.12, "Hf": 0.0, "Ti": 0.02, "U": 0.86}, "threshold_shift_V": 0.447, "largest_force_left_eV_per_angstrom": 0.248, "dopants": {"Ti": {"effective_coordination_number": 4.4, "oxygen_bond_angstrom": 1.877, "share_of_its_oxygens_on_Si": 0.0, "share_of_its_oxygens_on_Hf": 0.81}, "U": {"effective_coordination_number": 4.91, "oxygen_bond_angstrom": 2.052, "share_of_its_oxygens_on_Si": 0.3, "share_of_its_oxygens_on_Hf": 0.4}}, "Si_O_Si_bridges": 44, "oxygens_on_one_Si": 8, "O_O_bonds": 0}, "structure_from_the_learned_potentials": {"cell_angstrom": [10.5, 10.5, 30.0], "elements": "Si O Si O O O O O O Si O O Si O O O Si O O O Si O O O Si O O O O O Si O Si Si Si Si Si Si O O O O O Si Si O O O Si O O Si O Si Si O O Si O Si O O O O Si O O O O O Si O O Hf O O O O O O O O Hf Hf O Hf O O Hf O O O O O O O O O Hf Hf Hf Hf Hf Hf Hf O Hf O O O O O Hf Hf Hf Hf O O O Hf O O O Hf O O O Hf O O O O O Hf Hf O O O O Hf O Hf O O O O O O O Ti U U Ti O O Ti O U O O U O O O O O O O O O Ti O", "tags": "0010100110000100011111110000010100001110001101101101011001100100011011102112212211121121212121122212121112211112112122112222112222121221121212211111111111111111111111111111", "positions_angstrom": [[4.132, 8.754, 6.049], [2.688, 8.373, 5.347], [8.861, 9.974, 12.441], [7.721, 10.191, 6.41], [10.435, 8.296, 20.04], [3.812, 10.216, 6.657], [1.936, 1.716, 6.168], [4.029, 2.633, 10.399], [4.602, 8.719, 12.31], [5.612, 3.394, 6.761], [0.353, 2.418, 8.257], [10.269, 0.332, 6.763], [8.254, 7.881, 8.585], [9.163, 2.747, 10.439], [8.756, 3.938, 8.02], [3.432, 5.638, 8.467], [9.342, 2.672, 8.851], [1.706, 1.114, 10.672], [2.094, 9.252, 11.756], [6.579, 2.247, 10.571], [3.576, 9.042, 11.1], [5.687, 4.709, 10.651], [8.112, 2.368, 12.789], [1.58, 6.162, 10.204], [0.407, 1.832, 6.719], [3.043, 1.366, 8.437], [9.001, 9.326, 8.567], [4.945, 4.82, 6.338], [0.233, 7.231, 5.669], [8.844, 8.382, 12.238], [9.237, 6.753, 6.107], [3.463, 7.926, 9.928], [8.638, 3.799, 6.393], [2.546, 6.866, 9.092], [3.883, 5.871, 6.912], [1.753, 7.31, 6.195], [0.911, 5.64, 11.614], [7.224, 3.068, 13.96], [4.043, 10.459, 10.448], [9.83, 2.774, 5.892], [2.514, 5.866, 6.017], [5.71, 3.415, 8.365], [5.257, 2.35, 17.436], [1.44, 0.21, 12.03], [7.04, 8.724, 6.191], [6.229, 4.045, 13.142], [10.407, 10.486, 12.493], [8.46, 1.379, 8.373], [5.476, 3.26, 9.968], [8.207, 0.312, 11.211], [4.424, 7.41, 6.937], [8.551, 6.977, 11.506], [5.634, 8.903, 5.387], [6.024, 5.278, 12.13], [7.998, 1.921, 11.244], [9.16, 6.843, 7.73], [8.917, 5.226, 5.68], [3.196, 1.284, 10.021], [7.982, 7.323, 10.032], [3.354, 1.25, 6.868], [6.888, 8.104, 7.713], [5.067, 5.174, 15.162], [7.098, 3.296, 6.096], [4.581, 2.198, 6.357], [8.854, 0.055, 7.523], [7.9, 10.289, 13.748], [5.694, 3.038, 19.858], [1.863, 7.658, 7.814], [7.381, 6.143, 12.204], [4.802, 6.206, 12.587], [4.753, 7.577, 13.462], [8.114, 7.74, 5.444], [9.147, 1.555, 24.598], [6.751, 1.528, 18.885], [10.355, 5.237, 19.963], [6.338, 1.553, 24.649], [9.148, 5.057, 24.596], [0.268, 3.534, 17.739], [1.408, 3.304, 22.837], [3.903, 8.554, 24.6], [8.514, 0.188, 18.806], [0.132, 2.027, 14.426], [1.6, 8.812, 18.798], [10.442, 10.302, 24.225], [3.384, 10.012, 18.635], [3.824, 3.386, 20.486], [3.898, 1.56, 24.594], [7.948, 5.002, 21.036], [7.775, 1.555, 23.126], [4.994, 5.38, 20.138], [3.939, 6.803, 22.64], [2.368, 6.867, 19.047], [9.154, 8.556, 24.599], [8.177, 6.517, 16.112], [2.988, 4.397, 13.898], [3.895, 5.058, 24.6], [6.337, 5.053, 24.65], [3.933, 3.311, 22.64], [6.688, 4.895, 19.248], [5.192, 6.804, 24.225], [6.242, 6.587, 16.124], [2.526, 5.055, 23.124], [9.217, 3.388, 20.517], [9.059, 6.853, 20.427], [3.755, 6.885, 20.55], [6.658, 3.304, 22.836], [10.445, 6.804, 24.221], [0.269, 6.292, 17.262], [5.061, 8.318, 20.426], [8.333, 1.543, 20.962], [0.356, 1.234, 17.06], [9.184, 3.303, 22.642], [1.314, 5.16, 18.532], [9.798, 2.922, 16.023], [7.775, 5.055, 23.125], [4.175, 10.1, 20.543], [9.187, 10.303, 22.641], [1.088, 5.055, 24.647], [8.04, 3.283, 18.869], [9.441, 10.134, 20.533], [1.088, 1.553, 24.653], [6.344, 8.556, 24.651], [6.661, 10.303, 22.833], [5.187, 3.305, 24.223], [1.492, 6.408, 12.951], [3.015, 2.486, 15.667], [6.663, 6.806, 22.839], [5.195, 10.303, 24.224], [1.411, 10.305, 22.837], [3.938, 10.301, 22.642], [0.734, 0.152, 19.405], [9.188, 6.806, 22.639], [2.624, 3.336, 18.763], [2.53, 8.556, 23.125], [2.524, 1.555, 23.126], [3.104, 1.54, 20.932], [2.648, 4.999, 21.03], [1.414, 6.806, 22.831], [8.14, 8.64, 21.032], [10.438, 3.303, 24.226], [2.68, 5.313, 16.6], [7.779, 8.555, 23.126], [1.094, 8.553, 24.648], [2.556, 8.672, 20.96], [5.246, 7.888, 17.221], [0.612, 4.433, 15.03], [8.424, 9.23, 16.214], [4.803, 10.018, 15.385], [8.218, 3.719, 15.052], [4.093, 9.24, 16.974], [1.705, 3.004, 13.798], [1.866, 6.246, 14.992], [1.188, 1.992, 18.674], [0.429, 2.505, 20.172], [6.047, 7.736, 14.423], [9.653, 7.5, 16.406], [3.455, 7.482, 14.462], [6.8, 0.001, 15.484], [2.269, 1.085, 13.118], [5.871, 0.443, 20.156], [4.542, 3.611, 16.184], [9.851, 6.052, 11.45], [6.196, 2.07, 14.767], [7.807, 6.548, 18.962], [1.054, 4.063, 11.98], [6.251, 0.08, 17.364], [8.431, 1.309, 16.294], [2.497, 8.498, 16.858], [10.478, 8.91, 17.5], [0.196, 7.514, 14.949], [9.486, 10.463, 17.265], [5.905, 4.947, 17.406]]}, "structure_after_r2SCAN": {"cell_angstrom": [10.5, 10.5, 30.0], "elements": "Si O Si O O O O O O Si O O Si O O O Si O O O Si O O O Si O O O O O Si O Si Si Si Si Si Si O O O O O Si Si O O O Si O O Si O Si Si O O Si O Si O O O O Si O O O O O Si O O Hf O O O O O O O O Hf Hf O Hf O O Hf O O O O O O O O O Hf Hf Hf Hf Hf Hf Hf O Hf O O O O O Hf Hf Hf Hf O O O Hf O O O Hf O O O Hf O O O O O Hf Hf O O O O Hf O Hf O O O O O O O Ti U U Ti O O Ti O U O O U O O O O O O O O O Ti O", "tags": "0010100110000100011111110000010100001110001101101101011001100100011011102112212211121121212121122212121112211112112122112222112222121221121212211111111111111111111111111111", "positions_angstrom": [[4.132, 8.754, 6.049], [2.688, 8.373, 5.347], [8.855, 10.046, 12.381], [7.721, 10.191, 6.41], [10.083, 8.619, 19.733], [3.812, 10.216, 6.657], [1.936, 1.716, 6.168], [4.021, 2.715, 10.391], [4.609, 8.83, 12.262], [5.612, 3.394, 6.761], [0.353, 2.418, 8.257], [10.269, 0.332, 6.763], [8.254, 7.881, 8.585], [9.186, 2.775, 10.435], [8.756, 3.938, 8.02], [3.432, 5.638, 8.467], [9.342, 2.672, 8.851], [1.715, 1.217, 10.691], [2.094, 9.353, 11.757], [6.575, 2.351, 10.573], [3.559, 9.116, 11.06], [5.661, 4.84, 10.566], [8.136, 2.434, 12.751], [1.598, 6.206, 10.243], [0.407, 1.832, 6.719], [3.043, 1.366, 8.437], [9.001, 9.326, 8.567], [4.945, 4.82, 6.338], [0.233, 7.231, 5.669], [8.834, 8.456, 12.211], [9.237, 6.753, 6.107], [3.444, 7.972, 9.917], [8.638, 3.799, 6.393], [2.546, 6.866, 9.092], [3.883, 5.871, 6.912], [1.753, 7.31, 6.195], [0.948, 5.731, 11.668], [7.193, 3.184, 13.824], [4.036, 10.533, 10.431], [9.83, 2.774, 5.892], [2.514, 5.866, 6.017], [5.71, 3.415, 8.365], [5.366, 2.858, 17.126], [1.433, 0.309, 12.034], [7.04, 8.724, 6.191], [6.175, 4.065, 12.955], [10.388, 10.573, 12.46], [8.46, 1.379, 8.373], [5.462, 3.347, 9.958], [8.173, 0.37, 11.164], [4.424, 7.41, 6.937], [8.567, 7.029, 11.514], [5.634, 8.903, 5.387], [6.016, 5.38, 12.053], [7.99, 1.982, 11.213], [9.16, 6.843, 7.73], [8.917, 5.226, 5.68], [3.197, 1.363, 10.016], [7.999, 7.322, 10.036], [3.354, 1.25, 6.868], [6.888, 8.104, 7.713], [5.501, 5.393, 15.035], [7.098, 3.296, 6.096], [4.581, 2.198, 6.357], [8.854, 0.055, 7.523], [7.888, 10.365, 13.687], [5.388, 3.376, 19.619], [1.863, 7.658, 7.814], [7.399, 6.192, 12.218], [4.845, 6.336, 12.578], [4.765, 7.714, 13.427], [8.114, 7.74, 5.444], [8.81, 1.957, 24.356], [6.516, 1.899, 18.635], [10.015, 5.64, 19.806], [6.001, 1.955, 24.406], [8.811, 5.459, 24.354], [0.017, 3.916, 17.701], [1.071, 3.706, 22.594], [3.567, 8.956, 24.357], [8.251, 0.545, 18.593], [0.074, 2.24, 14.336], [1.321, 9.111, 18.59], [10.106, 10.704, 23.983], [3.048, 10.345, 18.359], [3.563, 3.765, 20.295], [3.562, 1.962, 24.352], [7.626, 5.403, 20.795], [7.439, 1.957, 22.883], [4.768, 5.692, 20.258], [3.602, 7.205, 22.397], [2.172, 7.218, 18.806], [8.817, 8.958, 24.356], [8.136, 6.646, 16.001], [3.395, 4.116, 13.781], [3.558, 5.46, 24.358], [6.0, 5.455, 24.407], [3.596, 3.713, 22.397], [6.314, 5.208, 19.082], [4.856, 7.206, 23.983], [6.202, 6.944, 16.216], [2.19, 5.457, 22.881], [8.913, 3.778, 20.284], [8.65, 7.255, 20.166], [3.539, 7.279, 20.325], [6.322, 3.706, 22.593], [10.108, 7.206, 23.978], [0.266, 6.652, 17.025], [4.776, 8.735, 20.204], [7.987, 1.928, 20.7], [0.154, 1.61, 16.976], [8.848, 3.705, 22.399], [1.101, 5.463, 18.629], [9.734, 3.258, 15.881], [7.438, 5.457, 22.882], [3.838, 10.501, 20.284], [8.85, 10.705, 22.399], [0.752, 5.457, 24.404], [7.75, 3.689, 18.644], [9.148, 10.516, 20.322], [0.751, 1.955, 24.41], [6.008, 8.958, 24.408], [6.325, 10.705, 22.591], [4.851, 3.707, 23.981], [1.541, 6.416, 13.039], [2.906, 2.789, 15.798], [6.326, 7.208, 22.596], [4.858, 10.705, 23.981], [1.075, 10.707, 22.594], [3.601, 10.703, 22.4], [0.439, 0.465, 19.243], [8.851, 7.208, 22.396], [2.357, 3.712, 18.625], [2.194, 8.958, 22.883], [2.187, 1.957, 22.884], [2.77, 1.916, 20.677], [2.245, 5.381, 20.688], [1.077, 7.208, 22.589], [7.817, 9.038, 20.782], [10.102, 3.705, 23.983], [2.767, 5.637, 16.279], [7.443, 8.957, 22.884], [0.758, 8.955, 24.406], [2.244, 9.03, 20.71], [5.055, 8.358, 17.091], [0.648, 4.559, 15.019], [8.122, 9.363, 16.215], [4.564, 10.307, 15.161], [8.13, 3.919, 14.911], [3.845, 9.575, 16.727], [1.707, 3.152, 13.794], [1.697, 6.774, 15.134], [0.949, 2.342, 18.588], [0.128, 2.837, 20.071], [6.002, 8.028, 14.442], [9.445, 7.815, 16.235], [3.465, 7.593, 14.409], [6.615, 0.147, 15.277], [2.204, 1.194, 13.164], [5.505, 0.833, 19.837], [4.458, 3.947, 15.778], [9.889, 6.141, 11.522], [6.134, 2.176, 14.59], [7.436, 6.905, 18.652], [1.097, 4.137, 11.986], [6.034, 0.424, 17.114], [8.312, 1.476, 16.02], [2.262, 8.69, 16.567], [10.341, 9.281, 17.191], [0.028, 7.851, 14.761], [9.284, 10.803, 17.104], [5.329, 5.534, 17.414]]}, "run_times": ["melt and quench of 2 cells with the learned potential PET-MAD, 64 runs (172 atoms): 2,239 to 7,518 s each on 4 vCPUs (AMD EPYC, Intel Xeon).", "r²SCAN relaxation, 127 runs (172 atoms): 419 to 7,161 s each on 16 vCPUs (AMD EPYC, Intel Xeon).", "HSE06 single point, 3 runs (172 atoms): 728 to 854 s each on 16 vCPUs (AMD EPYC)."]}